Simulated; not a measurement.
{"formula": "RbFe3(SeO4)2(OH)6", "space_group": "R-3m", "property": "band gap", "method": {"name": "HSE06, without phonons or spin–orbit coupling", "program": "dft", "known_error": "In our tests on 44 magnetic insulators of 3d metals, HSE06 missed the measured gap, mostly an edge of absorption, by 0.7 eV on average, and was usually too wide."}, "notes": ["The least direct gap is taken within one spin.", "Excitations within a partly filled d shell can absorb light far below this gap.", "Coordinates of k are in the reciprocal axes of the conventional cell.", "The remaining notes are on the crystal's structure and ground state.", "r²SCAN+U can choose the wrong magnetic order, or give one to a crystal that really has none."], "caution": "The crystal's structure or ground state is in some doubt; see the notes after the results.", "structure": {"cell": {"a": 7.447, "c": 17.937}, "sites": [["Rb", "3a", 0, 0, 0], ["Fe", "9d", 0.5, 0, 0.5], ["H", "18h", 0.1392, 0.8608, 0.55], ["Se", "6c", 0, 0, 0.3089], ["O", "6c", 0, 0, 0.3998], ["O", "18h", 0.1204, 0.8796, 0.7227], ["O", "18h", 0.1265, 0.8735, 0.1408]], "relaxed_in": "r²SCAN+U (U = 2.5 eV on Fe)", "starting_structure": "a measured one from the Crystallography Open Database"}, "values": {"band_gap_eV": 3.29, "gap_type": "between opposite spins", "valence_top_at": "zone-boundary point k = (0, 0.5, 1)", "conduction_bottom_at": "zone-boundary point k = (0, 0, 1.5)", "least_direct_gap_eV": 3.46, "least_direct_gap_at": "zone-boundary point k = (0, 0.5, 1)", "sizes_of_the_largest_moments_within_atomic_spheres_μB": {"Fe": 4.09}}, "ground_state": {"method": "r²SCAN+U", "program": "dft", "energy_above_hull_meV_per_atom": 0, "band_gap_eV": 2.24, "magnetic_order": "ferrimagnetic", "kind_of_order_is_decided_in_this_method": false}, "notes_on_the_results": {"notes": ["The valence top is in the majority spin, and the conduction bottom in the other.", "The remaining notes are on the crystal's structure and ground state.", "The magnetic order is undecided, since the lowest states are too close to rank with confidence.", "The gap depends on the order: in r²SCAN+U and on the same k-points, another state, with opposed spins and no net moment, has a gap that is 0.34 eV wider.", "A non-collinear magnetic order, of which none was calculated, is likely to be lower.", "In its magnetic order, a distortion shifts atoms by up to 0.01 Å, which is averaged out in the structure that is given."]}, "run_times": {"this_property": ["HSE06 single point with band energies (26 atoms, 3×3×3 k-mesh, bands at 6 k-points, spin-polarised): 67 s on 16 vCPUs (AMD EPYC)."]}}